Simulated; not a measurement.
{"step": "CH3C(O)O* → CH2C(O)O* + H*", "face": "Ir(100)", "about": "Part of a network of reactions for the thermal atomic layer deposition of Ir on itself. The slab was cut from the crystal at rev-vdW-DF2's lattice (a = 3.859 Å), and is 7.7 Å thick, with its lowest 60% of atoms held. In rev-vdW-DF2 its surface energy is 22% above that of the lowest face that was tried, (111). In rev-vdW-DF2's tests of this slab with Cl, CO and an adatom, a finer k-mesh than the energies' moved an energy of adsorption by up to 0.009 eV (0.5%), a wider cell (where the site was the same) by 0.02 eV (0.9%), and more held layers by 0.06 eV (3.3%), where the percentages are of those energies' mean size. This face is as it was cut. A real clean Ir(100) takes on a denser, nearly hexagonal top layer, which many adsorbates undo, and which wasn't calculated.", "method": "Plane-wave PAW DFT in our DFT code. rev-vdW-DF2 made the structures and vibrations, from starts that learned potentials proposed, and r²SCAN+rVV10, optB88-vdW and RPBE are single points on those structures. optB88-vdW is close kin to rev-vdW-DF2, so their agreement shows little, and RPBE has no dispersion, so it binds large fragments too weakly. A star marks what is adsorbed. Each fragment is alone in its cell on a clean face, where a film that grows is crowded and rough. Energies are electronic, with no zero-point energy unless they say so. The slab is Ir80, with its lowest 48 atoms held, in a cell of 1.19 nm² by 25 Å, with a dipole correction. Its k-mesh is 2×2 shifted for structures and 3×3 shifted for energies, which are extrapolated from a Gaussian smearing of 0.2 eV. Each energy had a search for lower electronic states. rev-vdW-DF2's also tested for a magnet, and the other methods have spin only where it found one. Wavenumbers are with the slab held still, so by the reduced mass the stretch of a bond to one of its atoms is too low, by up to about half where that atom is much the lighter. Reactants and products are each at their lowest found, and apart, from runs that aren't among those timed here. Atoms count as bonded within 1.22 times the sum of their covalent radii plus 0.1 Å, and hollows of different stacking aren't told apart.", "search": "The learned potential PET-MAD began 18 scans and 40 guesses with the bonds half made, and refined the lowest, which it also tried at 24 other places. Another learned potential climbed from 32 copies of the lowest tops. DFT tried 1 of the lowest paths, and a lower one may exist. Moves between sites and conformers are taken to be faster than the step. One calculator jumped between all these structures, which is the likely cause of any warning on its trajectory's energy.", "known_errors": ["Against 15 barriers of small molecules on Ru, Rh, Ir and NiAl, derived from measurements (three are those of functionals that match molecular beams, one of them RPBE), the mean absolute error was 0.41 eV (46% of the mean size) in rev-vdW-DF2, 0.50 (55%) in r²SCAN+rVV10, 0.35 (39%) in optB88-vdW and 0.16 (18%) in RPBE. On average rev-vdW-DF2 put the 7 from the gas 0.56 eV (77%) too low, the 5 splittings on the surface 0.29 eV (31%) too low and the 3 recombinations 0.28 eV (22%) too high. In rev-vdW-DF2, 29 differences between them of over 0.2 eV (0.87 on average) were 58% off, and 86% had the right sign. So rev-vdW-DF2 missed our pass mark (0.2 eV and 25%, with differences under 50% off and 85% right in sign). RPBE met it. Trends between faces are barely tested. No measured case had a halogen, a precursor or a large ligand, or was on Mo or a silicide.", "A random 162 steps were searched again on PET-MAD alone, about three times as hard and from another seed. In rev-vdW-DF2 its top was over 0.1 eV lower (about 14% of a typical barrier) in 24, and that much higher in 11. Only 10 of the lower ones were converged saddles that lead to the products, and those were at most 0.5 eV lower.", "As a test of the program alone, VASP made r²SCAN+rVV10 single points on the same structures for 1099 steps of smaller fragments without spin. Its barriers differed from our DFT code's by a mean 0.004 eV (0.6% of their mean size), and by at most 0.03."], "outcome": "The top is a saddle that was converged on DFT's forces, with a negative curvature along its mode. DFT relaxations from its two sides gave the structures before and after it. Those could stop at 0.05 eV/Å, so either may be a shelf and no true minimum.", "top_above_the_reactants_eV": {"rev-vdW-DF2": 0.9, "r²SCAN+rVV10": 0.79, "optB88-vdW": 1.02, "RPBE": 1.38, "range": "0.59 eV, 58% of their mean size (0.23 eV without RPBE)"}, "reaction_energy_eV": {"rev-vdW-DF2": -0.09, "r²SCAN+rVV10": -0.29, "optB88-vdW": 0.02, "RPBE": 0.42, "range": "0.71 eV, 346% of their mean size (0.31 eV without RPBE)", "signs": "differ, but only by RPBE's"}, "rates": {"about": "By transition-state theory, at kT/h over the highest in free energy of the top and the two sides, with no tunnelling, diffusion or count of equivalent paths. Where two fragments meet, a constant is per site, and is to be multiplied by both coverages. The adsorbate's atoms vibrate harmonically on a rigid slab, with imaginary modes and those under 50 cm⁻¹ raised to that, which understates the entropy of what is loosely bound.", "°C": [200, 300, 400], "forward": {"rev-vdW-DF2_zero_point_change_to_the_top_eV": -0.15, "rev-vdW-DF2_prefactor_over_the_top_at_300_°C_per_s": "2.4e+11", "log10_rate_constant_per_s": {"rev-vdW-DF2": [3.3, 4.8, 5.8], "r²SCAN+rVV10": [4.6, 5.8, 6.6], "optB88-vdW": [2.1, 3.7, 4.9], "RPBE": [-1.7, 0.6, 2.2], "range": [6.3, 5.2, 4.4], "range_without_RPBE": [2.5, 2.1, 1.7]}}, "backward": {"rev-vdW-DF2_zero_point_change_to_the_top_eV": -0.01, "rev-vdW-DF2_prefactor_over_the_top_at_300_°C_per_s": "1.2e+13", "log10_rate_constant_per_s": {"rev-vdW-DF2": [2.6, 4.4, 5.8], "r²SCAN+rVV10": [1.6, 3.6, 5.1], "optB88-vdW": [2.4, 4.3, 5.7], "RPBE": [3.0, 4.8, 6.1], "range": [1.4, 1.2, 1.0], "range_without_RPBE": [1.0, 0.8, 0.7]}}}, "in_rev-vdW-DF2": {"apart": {"CH3C(O)O*": "O to 1 Ir (×2)", "CH2C(O)O*": "C to 1 Ir; O to 1 Ir; O to 2 Ir", "H*": "H to 2 Ir"}, "along_the_path": {"before": {"eV_against_the_top_on_the_structures_mesh": -0.93, "parting_C1–H4_Å": 1.1, "bonded": "O to 1 Ir (×2)"}, "top": {"eV_against_the_top_on_the_structures_mesh": 0.0, "parting_C1–H4_Å": 1.33, "bonded": "C to 1 Ir (×2); H to 1 Ir; O to 2 Ir; O to 1 Ir"}, "after": {"eV_against_the_top_on_the_structures_mesh": -0.69, "parting_C1–H4_Å": 2.28, "bonded": "C to 1 Ir; H to 2 Ir; O to 2 Ir; O to 1 Ir"}}, "at_the_top": {"bonds_to_the_slab_Å": {"C1–Ir(s)": [2.35], "H4–Ir(s)": [1.74], "C5–Ir(s)": [2.44], "O6–Ir(s)": [2.17, 2.2], "O7–Ir(s)": [2.08]}, "own_bonds_Å": {"C1–H2": 1.1, "C1–H3": 1.09, "C1–H4": 1.33, "C1–C5": 1.47, "C5–O6": 1.36, "C5–O7": 1.29}, "bader_charge_e": -0.62, "bader_charges_e": {"C1": -0.07, "H2": 0.1, "H3": 0.1, "H4": 0.04, "C5": 1.25, "O6": -0.99, "O7": -1.04}, "work_function_eV": {"clean": 5.81, "with_it": 5.29}, "d_band_centre_of_the_bonded_atoms_when_clean_eV": -2.02, "largest_move_of_a_slab_atom_Å": 0.16, "wavenumbers_cm-1": "381i 124 156 207 255 333 353 465 487 597 762 829 909 1083 1132 1207 1327 1389 1704 2989 3089", "structure_Å": "C1 0.00 0.00 2.45; H2 -0.76 0.64 2.91; H3 0.89 -0.16 3.07; H4 0.41 0.97 1.64; C5 -0.56 -1.26 1.93; O6 -1.88 -1.30 1.62; O7 0.08 -2.38 2.07; Ir(s) 0.45 0.07 0.15; Ir(s) -2.37 0.11 0.05; Ir(s) -2.37 -2.75 0.05; Ir(s) 0.47 -2.77 0.06"}}, "run_times": ["a search for a fragment's poses with the learned potential PET-MAD (87 atoms): 739 s on 16 vCPUs (Intel Xeon).", "a search for a step's saddles with the learned potential PET-MAD (87 atoms): 1,990 s on 16 vCPUs (Intel Xeon).", "rev-vdW-DF2 search for a saddle and its ends in our DFT code, with the learned potential PET-MAD choosing the steps (87 atoms): 814 s on 16 vCPUs (AMD EPYC).", "rev-vdW-DF2 relaxation of a slab in our DFT code (80 atoms): 58 s on 16 vCPUs (Intel Xeon).", "rev-vdW-DF2 single point on a slab in our DFT code, with a search for lower electronic states, 3 runs (80 to 87 atoms): 29 to 641 s each on 16 vCPUs (AMD EPYC).", "r²SCAN+rVV10 single point on a slab in our DFT code, with a search for lower electronic states, 2 runs (80 to 87 atoms): 193 to 237 s each on 16 vCPUs (AMD EPYC).", "optB88-vdW single point on a slab in our DFT code, with a search for lower electronic states, 2 runs (80 to 87 atoms): 49 to 128 s each on 16 vCPUs (AMD EPYC).", "RPBE single point on a slab in our DFT code, with a search for lower electronic states, 2 runs (80 to 87 atoms): 56 to 151 s each on 16 vCPUs (AMD EPYC, Intel Xeon).", "searches for saddles and their ends with a learned potential, and not DFT (87 atoms): 23 s on one shared H100.", "rev-vdW-DF2 force constants of an adsorbate by finite differences in our DFT code, 2 runs (87 atoms): 472 to 1,790 s each on 16 vCPUs (AMD EPYC, Intel Xeon)."]}